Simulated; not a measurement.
{"formula": "LaCo2GeB", "space_group": "I4mm", "property": "optical response and colour of a metal", "method": {"name": "r²SCAN", "program": "dft", "known_error": "In our tests on 21 metals, its reflectance near 633 nm missed the measured one by 4 percentage points in the median, but by 19 to 28 in copper, TiN and AuAl₂, and in an earlier test by 38 in VN."}, "notes": ["The spectrum is that of independent particles, without local fields or spin–orbit coupling. The free electrons' damping isn't calculated, but taken as 0.1 eV. The transitions between bands are smeared by 0.1 eV, and their lifetimes, which would smooth peaks and dips, are left out.", "A reflectance is a flat surface's at normal incidence, and the colour is that of its mirror reflection in daylight. They and ε are means over polarisations. The film is free-standing and has that mean ε, and the sunlight is AM1.5G. The sphere is far smaller than the wavelength, and a value for a range is a mean over photon energy. The dip is the lowest clear local minimum from 390 to 750 nm, and its place is only rough.", "r²SCAN misplaces the f levels of La, so the transitions from or to them are unreliable.", "The lowest plasmon is taken as the first energy at which ε₁ rises through zero with an ε₂ under 2, or under 5 if that zero is sharp. The strongest peak of energy loss can lie far higher. Over 8 eV ε₁ often grazes zero, so the plasmon can be many eV wide, and another zero could have counted. Its energy hasn't been tested against measurement.", "The remaining notes are on the crystal's structure and ground state.", "r²SCAN puts the magnetic metals Cr, Fe and Co too low in energy beside many of their compounds, so one that has been made can seem unstable, most of all where that element is among its competing phases."], "structure": {"cell": {"a": 3.725, "c": 11.007}, "sites": [["La", "2a", 0, 0, 0], ["Co", "4b", 0, 0.5, 0.2227], ["Ge", "2a", 0, 0, 0.3459], ["B", "2a", 0, 0, 0.6584]], "relaxed_in": "r²SCAN", "starting_structure": "a calculated one from the Open Quantum Materials Database"}, "values": {"unscreened_plasma_energy_of_free_electrons_eV": 3.25, "least_unscreened_plasma_energy_over_polarisations_eV": 2.63, "polarisation_of_plasmon_and_onset": "along c", "lowest_plasmon_eV": 13.53, "interband_onset_eV": null, "reflectance_percent": {"450 nm": 46, "550 nm": 41, "633 nm": 50, "650 nm": 51}, "permittivity_at_633_nm": {"ε1": 0.72, "ε2": 17}, "dip_in_reflectance": {"wavelength_nm": 530, "reflectance_percent": 40}, "interband_ε2": {"0.5 eV": 48, "0.75 eV": 38, "1 eV": 28, "1.25 eV": 19, "1.5 eV": 20, "2 eV": 16, "3 eV": 14, "5 eV": 7.3}, "colour_CIELAB": {"L*": 72, "a*": 7, "b*": -3, "C*": 8}, "sunlight_absorbed_by_an_opaque_piece_percent": 48, "daylight_through_a_10_nm_film_percent": 31, "width_of_hyperbolic_range_eV": 0.0, "absorption_of_a_small_sphere_in_water_um2_per_um3": {"400 to 700 nm": 15, "700 to 1350 nm": 6.1}, "mean_interband_ε2_from_800_to_2500_nm": 30}, "ground_state": {"method": "r²SCAN", "program": "dft", "energy_above_hull_meV_per_atom": 81, "magnetic_order": "none"}, "notes_on_the_results": {"notes": ["The free electrons' plasma energy is 3.25 eV (2.6 across c and 4.2 along c). The plasmon is given for light polarised along c, where the crystal conducts best. That polarisation's ε₁ first rises through zero at 2.00 eV, but with an ε₂ of 8.3 that is too damped to count as a plasmon. The lowest zero that is sharp, or has little loss, is the plasmon at 13.53 eV.", "Up to 8 eV, the mean ε₂ of the transitions between bands has a local peak of 53 at 0.6 eV. For light polarised along c, the ε₂ of the transitions between bands is already over 1 at 0.3 eV, the lowest energy that is looked at, so no onset is given. A clear window, in which it stays under 1 just above the plasmon, is looked for only where the plasmon lies under 5 eV.", "At 633 nm, by axis, ε is 1.4 + 21i across c and −0.70 + 8.5i along c. Depending on the polarisation, it reflects 54% across c and 41% along c, a contrast of 12 points by the unrounded values.", "Between 0.5 and 5 eV, a small sphere of it in water absorbs with its most prominent peak at 2.21 eV, where its cross-section for each volume is 16 μm² per μm³ and ε is 1.4 + 7.3i for the polarisation that absorbs most. By 5 eV that cross-section has risen further, to 62. The sphere's plasmon needs ε₁ near −3.5 and a small ε₂.", "From 0.33 eV to 1.99 eV, ε₁ is negative for one polarisation and positive for another, and that is the widest of several such stretches. But to count as hyperbolic it has to be larger in size than ε₂ in both, and no such range is 0.05 eV wide. Within that stretch it comes nearest at 0.43 eV, where ε is 23 + 44i across c and −35 + 64i along c."]}, "run_times": {"this_property": ["r²SCAN single point with independent-particle optics (5 atoms, 800 k-points, 400-point k-mesh for the optics, 78 bands, k·p interpolation between the k-points): 40 s on 4 vCPUs (AMD EPYC)."]}}